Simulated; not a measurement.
{"series": "Ions by the loss of Cl from SiCl2L (L neutral), in the gas", "what_changes": "the ligand L", "about": "These values are gathered from the members' own records, and the series may have further members that aren't given here. A pair of members is compared in the methods that have both. The methods disagree on it if two put it in opposite orders, each by more than any stated margin, and it's otherwise too close to tell if one is within that margin. Signs are counted likewise. A percentage is null where the mean size is within the margin. Agreement between methods doesn't show that they're right.", "quantities": [{"quantity": "the threshold at 0 K of dissociative attachment, with the electron on what is lost, in eV"}, {"quantity": "the threshold at 0 K of dissociative ionisation, in eV", "methods_and_checks": ["A threshold is the least energy that an electron has to bring for the parts at rest, with no barrier or resonance calculated, and a negative one means that the step gives out energy. Single points in PySCF, in a triple-zeta basis with diffuse functions (quadruple zeta for CCSD(T)), on ωB97X-D3(BJ) structures, with a shared spin–orbit shift and, unless the value is vertical, zero-point energy. A member may never have been made. Each ion has the lowest form that any start reached. Other isomers weren't searched for, and may lie lower. The check that follows covers only the members that are marked as within it. On 16 measured thresholds of dissociative ionisation (of halomethanes, three hydrides and three carbonyls), ωB97M-V is off by a mean of 0.25 eV (2.1%), which passes the limit of 3% that was set beforehand, as do its trends."], "members": [{"member": "e⁻ + SiCl2(C2H4) → SiCl(C2H4)⁺ (rearranged) + Cl + 2 e⁻ (L = C2H4, ethylene)", "note": "SiCl(C2H4)⁺ has 1 stretched or broken Si–C bond (2.63 Å). So this value isn't comparable with an intact ion's.", "ωB97M-V": 11.63, "PBE0-D3(BJ)": 11.89, "r²SCAN-D4": 12.0, "B2GP-PLYP-D3(BJ)": 11.64, "CCSD(T)": 11.76}, {"member": "e⁻ + SiCl2(CO) → SiCl(CO)⁺ + Cl + 2 e⁻ (L = CO, carbonyl)", "note": "SiCl2(CO) has its CO only loosely held, 2.7 Å from Si at the nearest, with no true bond.", "ωB97M-V": 11.26, "PBE0-D3(BJ)": 11.35, "r²SCAN-D4": 11.39, "B2GP-PLYP-D3(BJ)": 11.22, "CCSD(T)": 11.29}, {"member": "e⁻ + SiCl2(PH3) → SiCl(PH3)⁺ + Cl + 2 e⁻ (L = PH3, phosphine)", "ωB97M-V": 10.7, "PBE0-D3(BJ)": 10.8, "r²SCAN-D4": 10.85, "B2GP-PLYP-D3(BJ)": 10.66, "CCSD(T)": 10.69}, {"member": "e⁻ + SiCl2(AsH3) → SiCl(AsH3)⁺ + Cl + 2 e⁻ (L = AsH3, arsine)", "ωB97M-V": 10.73, "PBE0-D3(BJ)": 10.81, "r²SCAN-D4": 10.86, "B2GP-PLYP-D3(BJ)": 10.69, "CCSD(T)": 10.71}, {"member": "e⁻ + SiCl2(NH3) → SiCl(NH3)⁺ + Cl + 2 e⁻ (L = NH3, ammine)", "ωB97M-V": 10.57, "PBE0-D3(BJ)": 10.67, "r²SCAN-D4": 10.72, "B2GP-PLYP-D3(BJ)": 10.54, "CCSD(T)": 10.58}, {"member": "e⁻ + SiCl2(NHMe2) → SiCl(NHMe2)⁺ + Cl + 2 e⁻ (L = NHMe2, dimethylamine)", "ωB97M-V": 10.33, "PBE0-D3(BJ)": 10.41, "r²SCAN-D4": 10.46, "B2GP-PLYP-D3(BJ)": 10.27, "CCSD(T)": 10.33}, {"member": "e⁻ + SiCl2(NMe3) → SiCl(NMe3)⁺ + Cl + 2 e⁻ (L = NMe3, trimethylamine)", "ωB97M-V": 10.23, "PBE0-D3(BJ)": 10.3, "r²SCAN-D4": 10.36, "B2GP-PLYP-D3(BJ)": 10.17, "CCSD(T)": 10.23}, {"member": "e⁻ + SiCl2(py) → SiCl(py)⁺ + Cl + 2 e⁻ (L = py, pyridine)", "ωB97M-V": 9.95, "PBE0-D3(BJ)": 10.02, "r²SCAN-D4": 10.08, "B2GP-PLYP-D3(BJ)": 9.9, "CCSD(T)": 9.96}, {"member": "e⁻ + SiCl2(NCMe) → SiCl(NCMe)⁺ + Cl + 2 e⁻ (L = NCMe, acetonitrile)", "ωB97M-V": 10.1, "PBE0-D3(BJ)": 10.19, "r²SCAN-D4": 10.24, "B2GP-PLYP-D3(BJ)": 10.09, "CCSD(T)": 10.15}, {"member": "e⁻ + SiCl2(OH2) → SiCl(OH2)⁺ + Cl + 2 e⁻ (L = OH2, aqua)", "ωB97M-V": 10.65, "PBE0-D3(BJ)": 10.76, "r²SCAN-D4": 10.81, "B2GP-PLYP-D3(BJ)": 10.6, "CCSD(T)": 10.65}, {"member": "e⁻ + SiCl2(OMe2) → SiCl(OMe2)⁺ + Cl + 2 e⁻ (L = OMe2, dimethyl ether)", "ωB97M-V": 10.24, "PBE0-D3(BJ)": 10.32, "r²SCAN-D4": 10.36, "B2GP-PLYP-D3(BJ)": 10.17, "CCSD(T)": 10.23}, {"member": "e⁻ + SiCl2(thf) → SiCl(thf)⁺ + Cl + 2 e⁻ (L = thf, tetrahydrofuran)", "ωB97M-V": 10.01, "PBE0-D3(BJ)": 10.08, "r²SCAN-D4": 10.11, "B2GP-PLYP-D3(BJ)": 9.94, "CCSD(T)": 10.0}, {"member": "e⁻ + SiCl2(SMe2) → SiCl(SMe2)⁺ + Cl + 2 e⁻ (L = SMe2, dimethyl sulfide)", "ωB97M-V": 10.44, "PBE0-D3(BJ)": 10.5, "r²SCAN-D4": 10.54, "B2GP-PLYP-D3(BJ)": 10.39, "CCSD(T)": 10.43}], "agreement": {"margin": 0.05, "all methods": {"on_each_member's_sign": {"agree": 13, "disagree": 0}, "on_each_pair's_order": {"agree": 73, "disagree": 0, "too_close_to_tell": 5}}, "PBE0-D3(BJ) against ωB97M-V": {"on_each_member's_sign": {"agree": 13, "disagree": 0}, "on_each_pair's_order": {"agree": 74, "disagree": 0, "too_close_to_tell": 4}, "mean_difference": 0.0969, "mean_absolute_difference_as_percent_of_the_mean_size": 0.9, "mean_absolute_difference_in_changes_between_members_as_percent_of_their_mean_size": 7.7}, "r²SCAN-D4 against ωB97M-V": {"on_each_member's_sign": {"agree": 13, "disagree": 0}, "on_each_pair's_order": {"agree": 73, "disagree": 0, "too_close_to_tell": 5}, "mean_difference": 0.149, "mean_absolute_difference_as_percent_of_the_mean_size": 1.4, "mean_absolute_difference_in_changes_between_members_as_percent_of_their_mean_size": 9.9}, "B2GP-PLYP-D3(BJ) against ωB97M-V": {"on_each_member's_sign": {"agree": 13, "disagree": 0}, "on_each_pair's_order": {"agree": 74, "disagree": 0, "too_close_to_tell": 4}, "mean_difference": -0.0431, "mean_absolute_difference_as_percent_of_the_mean_size": 0.4, "mean_absolute_difference_in_changes_between_members_as_percent_of_their_mean_size": 4.6}, "CCSD(T) against ωB97M-V": {"on_each_member's_sign": {"agree": 13, "disagree": 0}, "on_each_pair's_order": {"agree": 74, "disagree": 0, "too_close_to_tell": 4}, "mean_difference": 0.0131, "mean_absolute_difference_as_percent_of_the_mean_size": 0.2, "mean_absolute_difference_in_changes_between_members_as_percent_of_their_mean_size": 6.8}}}, {"quantity": "the threshold at 0 K of dissociative attachment, with the electron on what remains, in eV"}]}